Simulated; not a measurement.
{"formula": "BaPdAs2", "space_group": "Cmcm", "property": "electric field gradients and quadrupole couplings", "method": {"name": "r²SCAN", "program": "dft", "known_error": "In our tests on 74 crystals, 83 quadrupole couplings of various elements lay typically 10% from the measured ones, and within 25% four times in five, though small ones can be far off."}, "notes": ["The gradients are for atoms at rest. Vzz is the tensor's principal value of largest size. A coupling is the size of eQVzz/h, for the isotope's tabulated quadrupole moment Q (Stone, IAEA, INDC(NDS)-0833, 2021). A site's number counts its element's sites in the structure's order."], "caution": "Some of these results are doubtful; see the notes after them.", "values": {"sites": {"Ba": {"Vzz_1e21_V_per_m2": -1.32, "asymmetry": 0.18, "isotope": "137Ba", "quadrupole_coupling_size_MHz": 7.54, "highest_NQR_line_MHz": 3.79}, "Pd": {"Vzz_1e21_V_per_m2": null}, "As1": {"Vzz_1e21_V_per_m2": 24.0, "asymmetry": 0.89, "Vzz_axis": "along c", "isotope": "75As", "quadrupole_coupling_size_MHz": 180, "highest_NQR_line_MHz": 101}, "As2": {"Vzz_1e21_V_per_m2": -14.1, "asymmetry": 0.38, "Vzz_axis": "along b", "isotope": "75As", "quadrupole_coupling_size_MHz": 106, "highest_NQR_line_MHz": 54.3}}}, "structure": {"cell": {"a": 4.727, "b": 17.346, "c": 4.609}, "sites": [["Ba", "4c", 0, 0.1055, 0.25], ["Pd", "4c", 0, 0.3126, 0.25], ["As", "4c", 0, 0.4618, 0.25], ["As", "4c", 0, 0.7498, 0.25]], "relaxed_in": "r²SCAN", "starting_structure": "a calculated one from the Materials Project"}, "ground_state": {"method": "r²SCAN", "program": "dft", "energy_above_hull_meV_per_atom": 0, "magnetic_order": "none"}, "notes_on_the_results": {"notes": ["In 10²¹ V/m², Vzz comes out as −1.36 (asymmetry 0.21) at Pd. That isn't given as a value, since it's what is left of large parts that cancel, on which our codes have disagreed.", "By Löwdin's projections, As1's p orbital along the axis of Vzz holds 0.93 electrons, and the two across it 1.30 each on average; As2's p orbital along the axis of Vzz holds 1.31 electrons, and the two across it 1.10 each on average. These counts move charge from anions to cations, so they compare only between sites with like neighbours, and to about 0.03 electron. They can explain a change of tens of percent in a gradient, but no smaller one.", "At Ba, a coarser mesh of k-points may change the gradient by up to a quarter, or by 0.04 × 10²¹ V/m² where it is small.", "Where the asymmetry is near 1, Vzz's sign and axis say little."]}, "run_times": {"this_property": ["r²SCAN single point with electric field gradients, 2 runs (8 atoms): 25 s (1,080 k-points) and 28 s (2,160 k-points) on 16 vCPUs (Intel Xeon).", "r²SCAN single point (8 atoms, 512 k-points): 43 s on 4 vCPUs (AMD EPYC).", "Together these used 17 vCPU-minutes."]}}